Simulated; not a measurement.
{"formula": "CaPO3F·2H2O", "space_group": "P-1", "property": "quasiparticle band gap", "method": {"name": "G₀W₀ from r²SCAN, without phonons or spin–orbit coupling", "program": "dft", "known_error": "In our tests on 11 crystals to which it gave over 7 eV, G₀W₀ from r²SCAN missed the measured band gap by 0.45 eV on average and by up to 0.9, and was too wide in all five oxides and too narrow in three of four fluorides."}, "notes": ["Excitons absorb light below this gap: by some tens of meV in a covalent semiconductor, by up to several tenths of an eV in an oxide, and by 1 to 4 eV where molecular ions or separate groups, such as NO₂⁻ or VO₄³⁻, hold them.", "The DFT code gives the quasiparticle levels, and our own scripts extrapolate them in plane waves and k-points and interpolate them onto a denser mesh of k-points.", "Coordinates of k are in the reciprocal axes of the conventional cell."], "structure": {"cell": {"a": 5.702, "b": 5.96, "c": 8.252, "alpha": 109.26, "beta": 92.33, "gamma": 113.85}, "sites": [["Ca", "2i", 0.0251, 0.3282, 0.1493], ["H", "2i", 0.1129, 0.8656, 0.3668], ["H", "2i", 0.1937, 0.7764, 0.5101], ["H", "2i", 0.2255, 0.2943, 0.4785], ["H", "2i", 0.394, 0.2122, 0.3395], ["P", "2i", 0.4445, 0.1494, 0.8469], ["O", "2i", 0.0804, 0.7103, 0.3949], ["O", "2i", 0.2528, 0.1493, 0.967], ["O", "2i", 0.2238, 0.2152, 0.3549], ["O", "2i", 0.2692, 0.6963, 0.0671], ["O", "2i", 0.3601, 0.8678, 0.7162], ["F", "2i", 0.4128, 0.3066, 0.7306]], "relaxed_in": "r²SCAN+rVV10", "starting_structure": "a measured one from the Crystallography Open Database"}, "values": {"band_gap_eV": 9.06, "gap_type": "indirect, but nearly direct", "valence_top_at": "near k = (0.12, 0.19, 0.21)", "conduction_bottom_at": "Γ", "least_direct_gap_eV": 9.14, "least_direct_gap_at": "Γ", "numerical_error_eV": 0.1, "quasiparticle_weight_at_valence_top": 0.82, "quasiparticle_weight_at_conduction_bottom": 0.88, "gap_between_the_same_states_in_r²SCAN_eV": 6.02, "gap_between_the_same_states_with_bare_exchange_eV": 15.7}, "ground_state": {"method": "r²SCAN+rVV10", "program": "dft", "energy_above_hull_meV_per_atom": 27, "band_gap_eV": 5.93, "magnetic_order": "none"}, "notes_on_the_results": {"notes": ["G₀W₀ starts from r²SCAN without rVV10, whose gap on this structure is 6.02 eV.", "On 32 k-points, with the screening and the empty bands cut off at 100 eV, G₀W₀'s gap is an unconverged 8.42 eV. Extrapolating the mesh, from 12 and 32 points, changes that by −0.01 eV. Extrapolating the basis, by runs with harder PAW files and cutoffs of up to 260 eV on a coarser mesh, and by a remainder that is fitted to higher cutoffs in small cells, changes it by +0.65 eV. The numerical error is about ±0.10 eV, mostly from the basis.", "Leaving out phonons usually makes so wide a gap wider than the real one, but G₀W₀ itself can fall short here, and the two errors then partly cancel: against measured gaps with the phonons' narrowing removed, G₀W₀ from r²SCAN was 0.3 eV too narrow in MgO and 0.9 in LiF.", "The remaining notes are on the crystal's structure and ground state.", "Its volume ends 5% smaller than in the measured structure from which it began. The calculation leaves out thermal and zero-point expansion."]}, "run_times": {"this_property": ["G₀W₀@r²SCAN quasiparticle energies with their ground state, 4 runs (24 atoms): from 23 s (4 k-points, 594 bands, 100 eV screening cutoff) to 95 s (4 k-points, 1,197 bands, 165 eV screening cutoff) on 4 vCPUs (Intel Xeon), summing to 3.7 min.", "G₀W₀@r²SCAN quasiparticle energies with their ground state, 2 runs (24 atoms): 27 s (32 k-points, 594 bands, 100 eV screening cutoff) and 70 s (4 k-points, 2,313 bands, 260 eV screening cutoff) on 16 vCPUs (Intel Xeon).", "r²SCAN+rVV10 single point with band energies (24 atoms, 48 k-points, bands at 16 k-points): 4 s on 16 vCPUs (Intel Xeon).", "Together these used 42 vCPU-minutes."]}}